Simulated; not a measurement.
{"formula": "Mo4GaAlC2", "space_group": "P-6m2", "property": "optical response and colour of a metal", "method": {"name": "r²SCAN", "program": "dft", "known_error": "In our tests on 21 metals, its reflectance near 633 nm missed the measured one by 4 percentage points in the median, but by 19 to 28 in copper, TiN and AuAl₂, and in an earlier test by 38 in VN."}, "notes": ["The spectrum is that of independent particles, without local fields or spin–orbit coupling. The free electrons' damping isn't calculated, but taken as 0.1 eV. The transitions between bands are smeared by 0.1 eV, and their lifetimes, which would smooth peaks and dips, are left out.", "A reflectance is a flat surface's at normal incidence, and the colour is that of its mirror reflection in daylight. They and ε are means over polarisations. The film is free-standing and has that mean ε, and the sunlight is AM1.5G. The sphere is far smaller than the wavelength, and a value for a range is a mean over photon energy. The dip is the lowest clear local minimum from 390 to 750 nm, and its place is only rough.", "The lowest plasmon is taken as the first energy at which ε₁ rises through zero with an ε₂ under 2, or under 5 if that zero is sharp. The strongest peak of energy loss can lie far higher. Over 8 eV ε₁ often grazes zero, so the plasmon can be many eV wide, and another zero could have counted. Its energy hasn't been tested against measurement."], "structure": {"cell": {"a": 3.033, "c": 13.285}, "sites": [["Mo", "2g", 0, 0, 0.3376], ["Mo", "2h", "1/3", "2/3", 0.1595], ["Ga", "1a", 0, 0, 0], ["Al", "1d", "1/3", "2/3", 0.5], ["C", "2i", "2/3", "1/3", 0.2486]], "relaxed_in": "r²SCAN", "starting_structure": "a calculated one, made by putting other elements into a structure from the Materials Project or the Crystallography Open Database and relaxing it with the learned potential PET-OMat"}, "values": {"unscreened_plasma_energy_of_free_electrons_eV": 4.9, "least_unscreened_plasma_energy_over_polarisations_eV": 2.5, "polarisation_of_plasmon_and_onset": "across c", "lowest_plasmon_eV": 22.39, "interband_onset_eV": null, "reflectance_percent": {"450 nm": 41, "550 nm": 44, "633 nm": 60, "650 nm": 62}, "permittivity_at_633_nm": {"ε1": -4.0, "ε2": 13}, "dip_in_reflectance": {"wavelength_nm": 490, "reflectance_percent": 36}, "interband_ε2": {"0.5 eV": 44, "0.75 eV": 21, "1 eV": 21, "1.25 eV": 32, "1.5 eV": 33, "2 eV": 12, "3 eV": 20, "5 eV": 8.3}, "plasmonic_quality_−ε1/ε2_at_633_nm": 0.3, "colour_CIELAB": {"L*": 74, "a*": 13, "b*": 7, "C*": 15}, "sunlight_absorbed_by_an_opaque_piece_percent": 43, "daylight_through_a_10_nm_film_percent": 37, "width_of_hyperbolic_range_eV": 0.0, "absorption_of_a_small_sphere_in_water_um2_per_um3": {"400 to 700 nm": 13, "700 to 1350 nm": 4.2}, "mean_interband_ε2_from_800_to_2500_nm": 28}, "ground_state": {"method": "r²SCAN", "program": "dft", "energy_above_hull_meV_per_atom": 58, "magnetic_order": "none"}, "notes_on_the_results": {"notes": ["The free electrons' plasma energy is 4.90 eV (5.7 across c and 2.5 along c). The plasmon is given for light polarised across c, where the crystal conducts best. That polarisation's ε₁ first rises through zero at 1.07 eV, but with an ε₂ of 30 that is too damped to count as a plasmon. The lowest zero that is sharp, or has little loss, is the plasmon at 22.39 eV.", "Up to 8 eV, the mean ε₂ of the transitions between bands has local peaks of 35 at 1.4 eV, 22 at 3.1 eV and 16 at 6.0 eV. For light polarised across c, the ε₂ of the transitions between bands is already over 1 at 0.3 eV, the lowest energy that is looked at, so no onset is given. A clear window, in which it stays under 1 just above the plasmon, is looked for only where the plasmon lies under 5 eV.", "At 633 nm, by axis, ε is −12 + 13i across c and 12 + 14i along c. Depending on the polarisation, it reflects 69% across c and 43% along c, a contrast of 26 points.", "Between 0.5 and 5 eV, a small sphere of it in water absorbs with its most prominent peak at 4.89 eV, where its cross-section for each volume is 51 μm² per μm³ and ε is −1.7 + 8.3i for the polarisation that absorbs most. The sphere's plasmon needs ε₁ near −3.5 and a small ε₂.", "From 1.37 eV to 2.32 eV, ε₁ is negative for one polarisation and positive for another, and that is the widest of several such stretches. But to count as hyperbolic it has to be larger in size than ε₂ in both, and no such range is 0.05 eV wide. Within that stretch it comes nearest at 2.02 eV, where ε is −9.5 + 11i across c and 13 + 14i along c."]}, "run_times": {"this_property": ["r²SCAN single point with independent-particle optics (8 atoms, 784 k-points, 97 bands, k·p interpolation between the k-points): 58 s on 4 vCPUs (AMD EPYC)."]}}